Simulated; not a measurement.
{"property": "capture of carriers at a defect's level", "host": "hafnon, HfSiO₄", "formula": "HfSiO4", "space_group": "I4_1/amd", "defect": "F on a site of O", "symbol": "F_O", "level": "(+1/0)", "series": ["Capture at the levels of F_O in hafnon, HfSiO₄", "Capture at the (+1/0) level of F_O in hafnon, HfSiO₄, alone and with a neighbouring defect", "Capture at the (+1/0) level of defects on a site of O in hafnon, HfSiO₄", "Capture at the (+1/0) level of F on an anion's site, in several hosts"], "method": "Every value is calculated by DFT, and not measured, in our plane-wave PAW DFT code. Each is under its method's name: the screened hybrid HSE06; DD-r²SCAN, which is r²SCAN with a share of 1/ε∞ = 0.269 of unscreened exact exchange; the middle-range hybrid HISS; or plain r²SCAN, whose gap is too narrow. The cell has 180 sites, on r²SCAN's lattice, with one mean-value k-point and smooth cutoffs centred on 510 eV (HSE06 and HISS) and 570 eV (DD-r²SCAN and r²SCAN). Each charge's start came from a search of many sites, shapes and spins in r²SCAN and HSE06, on an earlier build. HSE06 relaxed those starts. To find two states that a downhill path joins, one charge's structure is then given the other charge and relaxed. Each method relaxed both states at those spins, and followed each along the line through the minima, with closed shells kept unpolarised. Lower electronic states were searched for at both minima's structures, and not at the other points. The points take a looser SCF tolerance than the default, which moved a test's energy by under 0.2 meV. Where the carrier leaves its orbital on the defect, the difference of the two curves is extended as a straight line. Levels have Kumagai and Oba's correction (Phys. Rev. B 89, 195205), and count from that method's own band edges. The ions beyond the cell are added, as a second vibration that a point charge displaces, to the relaxation energies, Huang–Rhys factors, light, barriers and cross-sections. Cross-sections follow Alkauskas, Yan and Van de Walle (Phys. Rev. B 90, 075202), on each method's anharmonic curves. All take HSE06's electron–phonon coupling with the bands within 26 meV of the edge, uncorrected for the cell's charge, and a point charge's Sommerfeld factor at HSE06's harmonic mean mass. That analysis is by our own code. There is no spin–orbit coupling, dispersion term, vibrational entropy or narrowing of the gap by vibrations.", "lab_check": {"result": "This kind missed most of the marks that were set before it was compared with measurements. Only its levels passed. The figures are HSE06's, mostly for Si, Ge and GaN, and no gate oxide or silicon nitride was checked.", "levels": "Passed in HSE06 and DD-r²SCAN, and missed in the other two. 55 of 57 were found, and missed by 0.13 eV on average (10% of the gap), and by up to 0.67. DD-r²SCAN's missed by 0.13, HISS's by 0.18 and r²SCAN's by 0.28. Differences within a host missed by 0.14 eV, which is 90% of their mean size, though those over 0.2 eV had the right sign in 93% of pairs. The only three in oxides (Ga₂O₃ and ZnO) were all about 0.4 eV too shallow (34 to 71% of their depth). HSE06's gaps of GaN and AlN are 8% too narrow, and the other hybrids' 5 to 16% too wide. Oxides' gaps may be further off.", "relaxation_energies": "Missed. 20 were too large by 0.17 eV on average (53% of the measured mean), as an offset and not a factor, and the other hybrids' were larger still. In GaN about 0.07 eV of that comes from how the measured ones are defined. Changes within a host were good to 28%, and those over 0.1 eV had the right sign in 96% of pairs. Ten phonon energies were 37% too low, largely as they leave out the ions beyond the cell.", "light": "Missed. All 16 energies were too low, by 0.45 eV on average (17%; DD-r²SCAN's missed by 12% and HISS's by 11%) and by up to 1.3 in ZnO, though changes over 0.2 eV within a host all had the right sign. Ten widths in GaN were within 11% on average, but their order was unreliable.", "cross_sections": "Missed badly. 30 of 44 got a value. The 16 that release under three times their relaxation energy were off by a median factor of 10, and by up to 10⁵. The other 14 were off by a median factor of about 6,000, and by up to 10¹⁰ or more, nearly all too low, as were all 7 at attractive centres.", "barriers": "Missed. The cross-sections' own had a value for only 11, which missed by 0.02 eV on average, or as much as their size. Of the 16 classical barriers on the curves, 8 were under 0.1 eV, and the rest were 0.12 to 2.3 eV. So a high barrier or a small cross-section here doesn't show that the real capture is slow."}, "known_error": "A random sample, of 69 levels of 25 defects, was repeated in HSE06 in a cell about twice as large, at one k-point. In gaps over 2 eV the levels moved by 0.3% of the gap on average, the relaxation energies by 1.5% of their mean and the barriers by 5% of theirs. In narrower gaps those were 1.3%, 7% and 27%, the last mostly in a few cases. Cross-sections typically moved under twofold, but at worst by over 10⁵ (in Ge). By the later, fuller set of those repeats, about one in nine distances between the minima, and one in seven Huang–Rhys factors, moved by 10% or more. Searching 26 crossings in all coordinates changed their barriers by about 20% of their mean, and lowered 5 by over 0.1 eV. In a small cell, VASP's HSE06 repeated 172 sums of the two relaxation energies to 0.3% of their mean in the wider gaps, and to 0.5% in the narrower. In one more it ended in another electronic state, and was 55% higher. A barrier that rests on an extended curve is rough. Searching 61 defects again, with three times the random moves, found a lower state at 7 of their 183 stable charges (4%).", "definitions": "Q is the mass-weighted distance along the straight line from the higher charge's minimum (x = 0) to the lower's (x = 1). A charge's relaxation energy is its energy at the other's structure above its own minimum. Its phonon energy is from the cell's curvature along Q about that minimum, and its Huang–Rhys factor counts the phonons in its relaxation. A barrier on the curves is the least classical energy at which the two states meet, with the carrier at its band's edge. Tunnelling or a crossing off the line can make a real activation energy far lower, and a repulsive centre's field adds to it. Marcus's is (released − λ)²/4λ, for the mean relaxation energy λ, where the two are within twofold. A capture is inverted if it releases more than the final charge's relaxation energy. Light's energies are vertical ones, between the level and that band's edge. They're given where they lie in the gap and both charges keep the carrier on the defect, and don't show that it glows. A width is at half height, for a Gaussian. It takes one vibration along the line for all those in the cell, and so is narrower than they would give wherever soft and stiff ones both take part. A cross-section is for direct capture by many phonons alone, into one final structure, and is the coefficient over √(3kT/m), with the density-of-states mass. It leaves out capture through excited or hydrogen-like states, other vibrations, Auger capture and light, so a real one can be far larger. The carrier is taken to be in its band, though many oxides trap holes by themselves. A host's atom between the sites, with an empty site beside it, has sometimes just swung aside by about 1 Å, with its bonds whole. A small v is a vacancy.", "notes_with_values_in_HSE06_unless_they_name_another_method": ["Some of these results are doubtful; see the notes after them."], "band_gap_eV": {"HSE06": 7.24, "DD-r²SCAN": 8.59, "HISS": 8.21, "r²SCAN": 5.99}, "level_above_valence_band_eV": {"HSE06": 6.23, "DD-r²SCAN": 7.05, "HISS": 7.04, "r²SCAN": 5.32}, "distance_between_the_minima_u½Å": {"HSE06": 4.91, "DD-r²SCAN": 4.9, "HISS": 4.86, "r²SCAN": 4.82}, "longest_move_of_an_atom_Å": {"HSE06": 0.71, "DD-r²SCAN": 0.71, "HISS": 0.7, "r²SCAN": 0.7}, "part_of_each_relaxation_energy_from_ions_beyond_the_cell_eV": 0.31, "states": [{"charge": 1, "net_spin_μB": 0, "structure_in_HSE06": "One F lies on a 3-fold site of O, with 1 Si at 1.67 Å and 2 Hf at 2.30 to 2.54 Å.", "relaxation_energy_eV": {"HSE06": 3.28, "DD-r²SCAN": 3.45, "HISS": 3.49, "r²SCAN": 3.16}, "phonon_energy_meV": {"HSE06": 61, "DD-r²SCAN": 63, "HISS": 62, "r²SCAN": 60}, "Huang_Rhys_factor": {"HSE06": 52.0, "DD-r²SCAN": 54.0, "HISS": 55.0, "r²SCAN": 51.0}}, {"charge": 0, "net_spin_μB": 1, "structure_in_HSE06": "One F lies on a 3-fold site of O, with 2 Hf at 2.09 to 2.24 Å, 2 O at 2.40 to 2.47 Å and 1 Si at 2.55 Å. Of the host's other atoms, these have drawn together: Si–Si from 3.61 to 2.66 Å.", "relaxation_is_a_rough_one_from_an_extended_curve_in": "HSE06 and r²SCAN", "relaxation_energy_eV": {"HSE06": 2.46, "DD-r²SCAN": 1.22, "HISS": 1.23, "r²SCAN": 2.18}, "phonon_energy_meV": {"HSE06": 41, "DD-r²SCAN": 42, "HISS": 43, "r²SCAN": 40}, "Huang_Rhys_factor": {"HSE06": 56.0, "DD-r²SCAN": 25.0, "HISS": 25.0, "r²SCAN": 50.0}}], "electron_capture": {"reaction": "F_O(+1) + e⁻ → F_O(0)", "centre": "attractive", "energy_released_eV": {"HSE06": 1.01, "DD-r²SCAN": 1.53, "HISS": 1.17, "r²SCAN": 0.67}, "barrier_rests_on_an_extended_curve_in": "HSE06, DD-r²SCAN, HISS and r²SCAN", "barrier_on_the_curves_eV": {"HSE06": "0.2 to 0.5, by where the extension begins", "DD-r²SCAN": "0.1 to 0.3, by where the extension begins", "HISS": "0.3 to 0.5, by where the extension begins", "r²SCAN": "0.3 to 0.6, by where the extension begins"}, "Marcus's_barrier_eV": {"HSE06": 0.3, "r²SCAN": 0.37}, "emitted_light_eV": {"DD-r²SCAN": 0.32}, "absorbed_light_that_frees_the_carrier_eV": {"HSE06": 4.29, "DD-r²SCAN": 4.98, "HISS": 4.66, "r²SCAN": 3.83}, "no_cross_section": "The curves give none."}, "hole_capture": {"reaction": "F_O(0) + h⁺ → F_O(+1)", "centre": "neutral", "energy_released_eV": {"HSE06": 6.23, "DD-r²SCAN": 7.05, "HISS": 7.04, "r²SCAN": 5.32}, "barrier_on_the_curves_eV": {"DD-r²SCAN": "over 2.5", "HISS": "over 2.5"}, "Marcus's_barrier_eV": {"HSE06": 0.98, "r²SCAN": 0.66}, "emitted_light_eV": {"HSE06": 2.95, "DD-r²SCAN": 3.6, "HISS": 3.55, "r²SCAN": 2.16}, "its_width_at_0_K_eV": {"HSE06": 0.64, "DD-r²SCAN": 0.66, "HISS": 0.68, "r²SCAN": 0.63}, "absorbed_light_that_frees_the_carrier_eV": {"DD-r²SCAN": 8.27}, "doubts_on_the_cross_section": "The coupling along the line is very weak, as it is where symmetry forbids it, so other vibrations, or a band just past the edge, may carry the capture.", "direct_multiphonon_cross_section_at_300_K_cm²": {"HSE06": "under 1e-24", "DD-r²SCAN": "under 1e-24", "HISS": "under 1e-24", "r²SCAN": "under 1e-24"}, "in_HSE06": {"coupling_eV_per_u½Å": 0.0004, "coupling_taken_at": "F_O(0)", "Sommerfeld_factor_at_300_K": 1.0}}, "agreement_between_methods": {"the_level_lies": {"in the gap's upper half": "HSE06, DD-r²SCAN, HISS and r²SCAN"}, "the_electron's_capture_is": {"not inverted": "HSE06, HISS and r²SCAN", "inverted": "DD-r²SCAN"}, "the_hole's_capture_is": {"inverted": "HSE06, DD-r²SCAN, HISS and r²SCAN"}, "range_of_λ_among_the_hybrids_as_percent_of_its_mean": 21}, "atoms_in_HSE06": {"orbital_that_takes_the_carrier": "By Löwdin's projections at x = 0.5 and one k-point, which can make like atoms differ, it has 37% on Si1 (mostly p), 9% on Si2 (mostly p), 6% on Hf2 (mostly d), 5% on O1 (mostly p) and 5% on Hf3 (mostly d), and 6% on the half of the atoms that is furthest from the defect.", "bonds_and_near_distances_that_change_most_Å_from_+1_to_0": ["Si1–F1 1.670 → 2.553", "Si2–Si1 3.460 → 2.659", "Hf2–F1 2.540 → 2.244", "Hf1–F1 2.295 → 2.091", "O1–Hf2 2.264 → 2.174", "O7–Hf5 2.266 → 2.178"], "columns": "atom | place at x = 0, in Å from the defect's middle | move to x = 1, in Å | moments at x = 0 and 1, in μB | Bader charges likewise", "nearest_atoms": ["F1 | 0.00 0.00 0.00 | 0.00 0.06 0.25 | 0.00 0.00 | -0.88 -0.80", "Si1 | 0.00 -1.35 -0.98 | 0.00 -0.65 -0.28 | 0.00 0.38 | 3.31 2.60", "Hf1 | 0.00 2.22 0.58 | 0.00 -0.10 0.03 | 0.00 0.00 | 2.85 2.86", "O1 | 0.00 -2.39 0.22 | 0.00 -0.02 0.07 | 0.00 0.06 | -1.55 -1.55", "Hf2 | 0.00 -1.28 2.19 | 0.00 0.07 -0.09 | 0.00 0.01 | 2.85 2.87", "O2 | 0.00 0.85 2.42 | 0.00 0.02 0.09 | 0.00 0.00 | -1.54 -1.54", "O3 | 1.22 -1.25 -1.99 | 0.00 -0.01 -0.04 | 0.00 0.05 | -1.55 -1.53", "O4 | -1.22 -1.25 -1.99 | 0.00 -0.01 -0.03 | 0.00 0.05 | -1.55 -1.53", "O5 | -1.20 2.08 -1.30 | -0.01 -0.02 0.00 | 0.00 0.00 | -1.54 -1.53", "O6 | 1.20 2.08 -1.30 | 0.01 -0.02 0.00 | 0.00 0.00 | -1.54 -1.53", "Hf3 | 3.32 -1.21 -2.40 | -0.03 0.00 -0.01 | 0.00 0.01 | 2.86 2.85", "Hf4 | -3.32 -1.22 -2.40 | 0.03 0.00 -0.01 | 0.00 0.01 | 2.86 2.85", "O7 | 0.00 -3.29 -3.48 | 0.00 0.00 -0.10 | 0.00 0.07 | -1.54 -1.54", "O8 | -1.20 -4.49 -1.32 | -0.03 -0.09 0.02 | 0.00 0.07 | -1.54 -1.54", "O9 | 1.21 -4.49 -1.32 | 0.02 -0.09 0.02 | 0.00 0.07 | -1.54 -1.54", "Si2 | 0.00 -4.50 -2.40 | 0.00 0.09 0.03 | 0.00 0.13 | 3.30 3.23", "Hf5 | 0.00 -4.51 -5.39 | 0.00 0.01 0.00 | 0.00 0.01 | 2.85 2.85"]}, "curves_in_HSE06": {"columns": "x | Q in u½Å | the cell's energy in eV above its own minimum, of F_O(+1) | of F_O(0). Brackets mark a point that the curve leaves out, as one charge's electrons are changing their state there or before it, and a dash one that wasn't obtained.", "points": ["-0.37 | -1.84 | 2.667 | (3.312)", "-0.30 | -1.46 | 1.454 | (2.137)", "-0.21 | -1.05 | 0.632 | (1.355)", "-0.15 | -0.73 | 0.270 | (1.020)", "0.00 | 0.00 | 0.000 | (0.796)", "0.17 | 0.82 | 0.203 | (0.956)", "0.33 | 1.64 | 0.635 | (0.991)", "0.50 | 2.45 | 1.146 | 0.758", "0.67 | 3.27 | 1.689 | 0.414", "0.83 | 4.09 | 2.280 | 0.121", "1.00 | 4.91 | 2.978 | 0.000", "1.19 | 5.82 | 3.970 | 0.188", "1.33 | 6.51 | 4.940 | 0.621", "1.48 | 7.26 | 6.249 | 1.420", "1.63 | 8.01 | 7.908 | 2.626"]}, "host_crystal": {"primitive_cell_Å": ["3.2906 3.2906 2.9854", "-3.2906 -3.2906 2.9854", "3.2906 -3.2906 -2.9854"], "supercell_matrix": [[3, 1, 1], [-1, 0, 2], [-2, -3, -2]], "nearest_image_Å": 13.7, "means_over_directions_in_r²SCAN": {"optical_permittivity": 3.72, "static_permittivity": 11.6, "mean_longitudinal_optical_phonon_meV": 95}, "masses_of_one_band_and_valley_in_HSE06": {"electron": {"density_of_states": 6.1, "harmonic_mean": 2.6}, "hole": {"density_of_states": 3.6, "harmonic_mean": 2.3}}}, "notes_on_the_results": {"notes_with_values_in_HSE06_unless_they_name_another_method": ["F_O(0) is never the lowest charge (a negative U), by at least 0.75 eV: +1 and -1 are equal at 5.48 eV from the valence band's edge.", "In HSE06, DD-r²SCAN and HISS the carrier changes its orbital on the defect between the minima. The curves keep to one orbital, so barriers beyond that change are less sure.", "In HSE06, DD-r²SCAN, HISS and r²SCAN an atom moves by over 0.6 Å, so one straight vibration describes the change only roughly.", "In r²SCAN the curves leave out one or more points at or between the minima, from where the energy or slope breaks from their trend, so barriers beyond that are less sure."]}, "run_times": ["HSE06 relaxation and search for lower electronic states in our DFT code, 3 runs (180 atoms): 31 to 51 s each on one H100.", "HSE06 in our DFT code: both charges' relaxations, the points of both curves, and the searches for lower electronic states (180 atoms): 301 s on one H100.", "HSE06 relaxation of the perfect supercell, and band edges in the primitive cell, in our DFT code (180 atoms): 23 s on one H200.", "HSE06 electron–phonon couplings with the band edges in our DFT code (180 atoms): 185 s on one H100.", "DD-r²SCAN in our DFT code: both charges' relaxations, the points of both curves, and the searches for lower electronic states (180 atoms): 533 s on one H100.", "DD-r²SCAN relaxation of the perfect supercell, and band edges in the primitive cell, in our DFT code (180 atoms): 20 s on one H100.", "HISS in our DFT code: both charges' relaxations, the points of both curves, and the searches for lower electronic states (180 atoms): 393 s on one H100.", "HISS relaxation of the perfect supercell, and band edges in the primitive cell, in our DFT code (180 atoms): 57 s on one H200.", "r²SCAN in our DFT code: both charges' relaxations, the points of both curves, and the searches for lower electronic states (180 atoms): 1,636 s on 32 vCPUs (AMD EPYC 9755).", "r²SCAN relaxation of the perfect supercell, and band edges in the primitive cell, in our DFT code (180 atoms): 31 s on 32 vCPUs (AMD EPYC 9755)."]}